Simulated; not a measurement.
{"formula": "Zn3GeF8", "space_group": "Cm", "property": "orbital make-up of the electronic states", "method": {"name": "r²SCAN, with Löwdin's projections of the states", "program": "our DFT code", "known_error": "In our tests on 61 crystals, our DFT code and VASP agreed within 0.05 eV on a centre and 1 point on a share nine times in ten, but another choice of orbitals often changes a share by 10 to 60% of itself, and typically moves a centre by 0.1 eV, or by 0.3 for an early metal's d and 0.7 for a metal's p."}, "notes": ["Our DFT code projects the states on free atoms' orbitals, made orthogonal by Löwdin's method, and our own script averages over energy, so counts and shares are approximate.", "A shell's centre is the mean energy of the middle 80% of its filled states, over all its element's atoms, and its marks are the means around their 10% and 90% points. Its count includes its share of the bonds, so a formally empty shell has one too.", "What a shell has below the lowest energy that is counted, as in the 2s bands of N, O and F, is left out, so its count can be short.", "In our tests against measurement (in arXiv:1505.05245 and arXiv:2007.11150), r²SCAN put the d states of Zn and Cd 1.6 to 3.2 eV too high.", "Energies are from the valence-band top, and states are counted down to −12 eV, or −17 for Zn 3d and Ge 4s. A shell may have gaps between its marks, so its centre is a mean and needn't be a level. Weight in a distant band can pull a mark far out, and the centre too.", "The shares of the highest filled and the lowest empty state are means over any states that are degenerate with them. Those within 0.3 eV can differ, since a flatter band nearby can outweigh that state.", "The remaining notes are on the crystal's structure and ground state.", "The gap of a halide in r²SCAN is typically 25 to 35% too narrow, by our tests."], "caution": "Some of these results are doubtful; see the notes after them.", "structure": {"cell": {"a": 11.859, "b": 4.043, "c": 8.553, "beta": 116.78}, "sites": [["Zn", "2a", 0, 0, 0], ["Zn", "2a", 0.0907, 0, 0.4676], ["Zn", "2a", 0.2743, 0, 0.9261], ["Ge", "2a", 0.3608, 0, 0.4214], ["F", "2a", 0.0947, 0, 0.87], ["F", "2a", 0.1039, 0, 0.2546], ["F", "2a", 0.2372, 0, 0.6773], ["F", "2a", 0.3198, 0, 0.1887], ["F", "2a", 0.4666, 0, 0.9897], ["F", "2a", 0.5437, 0, 0.4758], ["F", "2a", 0.8172, 0, 0.9472], ["F", "2a", 0.9073, 0, 0.4063]], "relaxed_in": "r²SCAN", "starting_structure": "a calculated one from the Alexandria database"}, "values": {"filled_shells": {"Zn 3d": {"electrons_per_atom": 10.0, "centre_eV": -3.76, "lower_mark_eV": -5.5, "upper_mark_eV": -1.8}, "Ge 4s": {"electrons_per_atom": 1.7, "centre_eV": -3.55, "lower_mark_eV": -8.4, "upper_mark_eV": -0.1}, "Ge 4p": {"electrons_per_atom": 0.9, "centre_eV": -3.39, "lower_mark_eV": -6.2, "upper_mark_eV": -0.2}, "F 2p": {"electrons_per_atom": 5.7, "centre_eV": -3.52, "lower_mark_eV": -5.9, "upper_mark_eV": -1.6}}, "shares_within_0.3_eV_of_the_valence_band_top_percent": {"Ge 4s": 39, "F 2p": 38, "Ge 4p": 15, "Zn 3d": 6, "the rest": 2}, "shares_within_0.3_eV_of_the_conduction_band_bottom_percent": {"Ge 4p": 20, "F 2p": 9, "Ge 4s": 1, "the rest": 69}, "shares_of_the_highest_filled_state_percent": {"Ge 4s": 38, "F 2p": 37, "Ge 4p": 16, "Zn 3d": 7, "the rest": 1}, "shares_of_the_lowest_empty_state_percent": {"Ge 4p": 20, "F 2p": 6, "the rest": 73}}, "ground_state": {"method": "r²SCAN", "program": "our DFT code", "energy_above_hull_meV_per_atom": 109, "magnetic_order": "none"}, "notes_on_the_results": {"notes": ["The rest of the states lies in shells that aren't named, such as most elements' outer s, or in no orbital, as between the atoms. At the conduction-band bottom it is so large that the named shells are a poor description. Most metals' empty p shells aren't projected on, so their neighbours' counts and shares take in part of that weight."]}, "run_times": {"this_property": ["Our DFT code, r²SCAN single point with density of states (12 atoms, 7×7×7 k-mesh, 15×15×15 k-mesh for the density of states): 96 s on 16 vCPUs (AMD EPYC)."]}}